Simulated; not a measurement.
{"material": "amorphous Sc₂O₃", "defect": "interstitial Li", "method": "These results are calculated by density functional theory, in the hybrid HSE06 unless a key names another functional. The film is modelled by 6 periodic cells, with no surface, which were chosen from 11 for a low energy and a wide gap. First the learned potential PET-MAD-S 1.6 quenched them from the melt at about 300 K/ps, with springs to keep hot anions from pairing. r²SCAN then aged each by keeping whichever of over 100 local disturbances lowered it, and r²SCAN+rVV10 relaxed it to zero stress. Plain r²SCAN then relaxed its atoms once more. Each site is a random hollow of a cell. The film only relaxes about the defect, and isn't melted or annealed with it, so an impurity that was there during growth may be bonded otherwise. The search can move the defect by a bond or more, and to another place at each charge. Our plane-wave PAW DFT code relaxed each charge at fixed volume and spin, first in r²SCAN (500 eV) from distorted starts and from the neighbouring charges' structures, and then in HSE06 (450 eV) from the best of those, at Γ. Spin–orbit coupling and zero-point motion are left out. Charged cells have Kumagai and Oba's correction, and vertical levels that of Gake et al., both in our own code, with the film's dielectric constants from perturbation theory in r²SCAN, at Γ in one to three of its cells.", "known_error": "In our tests, mostly on vacancies, H and main-group guests in oxides and nitrides, a site's thermodynamic level in HSE06 moved by 0.05 eV in VASP at the same structures (root mean square), by 0.2 in a cell four times as large, and by 0.2 with 60% more starts, which moved a mean of six sites by 0.1. Most hardly moved, and a few by 1 eV or more. Those starts moved HSE06's vertical levels by 0.4 eV, and formation energies in both HSE06 and r²SCAN by 0.2, apart from two sites in Si₃N₄. Where we compared them, HSE06's gaps of such cells lay from about 1.5 eV under measured ones (SiO₂ and AlN) to about 1 over (Nb₂O₅), so whether a level near an edge is in a real film's gap isn't settled.", "check_against_measurements": "In HSE06, eleven vertical levels in amorphous oxides were 0.9 eV from measured absorption, photoemission and detrapping energies (root mean square), which misses our bar of 0.6, though an absorption also has the attraction that these leave out. The error in a change was 1.2 eV, against 2.1 for predicting none. HSE06's thermodynamic levels in two silicate glasses failed against redox potentials in melts: under 80% of pairs were in order, and changes were worse than predicting none. A melt compensates each charge and these cells don't, and the errors follow the defect's charge, by about 1 eV for each unit.", "definitions": "A level is the Fermi level at which two relaxed charges are equal in energy, whatever barrier lies between them. A vertical level keeps the atoms of its first charge, and has no attraction between electron and hole. Each method's edges are its own highest filled and lowest empty levels of the same cell with nothing added. They can be tail states, and they and the film's own traps can lie on the miscoordinated atoms that a fast quench leaves. U is the level at which a charge gains an electron less that at which it loses one. It is given only at sites where every carrier is on or beside the defect, and the spin on the Li changes in both steps with no bond between anions made or broken, so its mean needn't be the difference of the mean levels. A carrier counts as spread if under about half of it lies in a sphere of 15 atoms' volume. So small a cell can't hold a shallow, hydrogen-like state. A state with no unpaired electron is spin-restricted. Each method has its own state of each charge, which is the lowest that it found, except that one with a spread carrier has to be 0.7 eV lower to count, and one with a carrier trapped elsewhere 0.5 eV. Charges that weren't tried can be lower, as the film itself can trap further carriers. A bond is any contact within 0.45 Å of the covalent radii's sum that no third atom bridges at over 80°. Formation energies have the Fermi level at the method's own valence edge, and exchange atoms with bcc Li. They leave out what the glass itself gained, where undoing the defect shows a gain. If the Li held all the change, its formal valence would be the charge. An atom's spin or share is that in its Voronoi cell.", "charges_tried": ["+1", "0"], "site": "4 of 6", "place_angstrom": [3.08, 10.24, 2.9], "the_host_cells_atoms_by_number_of_bonds_in_r2scan": {"O": {"3": 13, "4": 43, "5": 7}, "Sc": {"5": 8, "6": 32, "7": 2}}, "structure_before_relaxing_made_from_the_r2scan_host": {"lattice_angstrom": [[11.027, -0.122, -0.189], [-0.12, 10.62, 0.17], [-0.19, 0.171, 10.776]], "positions_angstrom": {"O1": [2.89, 3.08, 10.77], "O2": [1.71, 7.63, 6.31], "O3": [9.1, 9.19, 2.52], "O4": [2.95, 7.36, 9.34], "O5": [10.65, 0.15, 7.75], "O6": [8.34, 1.77, 1.38], "O7": [5.42, 10.42, 2.35], "O8": [5.38, 1.63, 0.07], "O9": [8.6, 3.64, 9.01], "O10": [4.48, 5.34, 0.27], "O11": [9.45, 4.36, 0.92], "O12": [4.14, 10.11, 10.25], "O13": [6.62, 3.95, 1.01], "O14": [6.63, 7.41, 5.62], "O15": [5.94, 8.07, 9.3], "O16": [0.76, 5.6, 4.47], "O17": [7.19, 2.51, 3.78], "O18": [2.58, 1.16, 2.16], "O19": [5.64, 10.41, 7.6], "O20": [5.43, 2.51, 8.28], "O21": [4.78, 2.36, 5.37], "O22": [0.58, 3.05, 1.67], "O23": [3.97, 7.84, 4.57], "O24": [7.42, 6.65, 0.58], "O25": [2.36, 10.09, 7.26], "O26": [10.72, 2.45, 6.21], "O27": [9.4, 1.03, 9.89], "O28": [2.3, 2.55, 6.88], "O29": [0.96, 5.65, 10.34], "O30": [1.84, 0.39, 9.85], "O31": [2.12, 5.39, 2.17], "O32": [0.4, 8.61, 9.09], "O33": [4.26, 7.55, 1.46], "O34": [9.73, 8.74, -0.01], "O35": [9.16, 7.34, 4.22], "O36": [3.1, 5.13, 5.84], "O37": [6.96, 10.06, 10.73], "O38": [10.52, 9.24, 5.62], "O39": [3.54, 4.68, 8.58], "O40": [1.35, 8.22, 3.77], "O41": [11.09, 0.06, 1.25], "O42": [9.83, 6.76, 6.66], "O43": [10.41, 6.72, 1.72], "O44": [6.25, 4.98, 9.05], "O45": [6.51, 7.95, 2.59], "O46": [0.88, 5.03, 7.56], "O47": [1.72, 0.42, 4.64], "O48": [4.54, 7.12, 7.3], "O49": [4.6, 2.7, 2.71], "O50": [0.0, 3.03, 9.31], "O51": [5.93, 4.58, 6.08], "O52": [9.88, 0.93, 3.95], "O53": [4.34, 10.42, 4.97], "O54": [9.8, 3.81, 3.63], "O55": [8.12, 8.81, 7.96], "O56": [1.45, 8.19, 0.75], "O57": [7.37, 5.39, 3.35], "O58": [1.94, 3.0, 3.96], "O59": [8.65, 4.44, 6.41], "O60": [4.61, 5.44, 3.57], "O61": [9.11, 6.43, 9.35], "O62": [7.87, 1.87, 6.7], "O63": [7.07, 10.08, 5.03], "Sc64": [2.46, 9.35, 9.08], "Sc65": [-0.14, 10.44, 10.15], "Sc66": [5.54, 8.98, 0.95], "Sc67": [8.99, 9.73, 4.45], "Sc68": [4.95, 6.31, 5.55], "Sc69": [5.68, 6.03, 1.89], "Sc70": [2.48, 6.34, 7.51], "Sc71": [3.37, 0.88, 0.34], "Sc72": [5.64, 3.76, 4.16], "Sc73": [2.7, 3.39, 2.0], "Sc74": [1.22, 3.93, 5.71], "Sc75": [6.25, 1.68, 1.88], "Sc76": [0.05, 4.94, 2.54], "Sc77": [2.6, 6.38, 3.9], "Sc78": [10.13, 2.63, 0.06], "Sc79": [8.93, -0.09, 0.85], "Sc80": [6.15, 0.87, 5.85], "Sc81": [5.58, 9.08, 4.0], "Sc82": [7.86, 8.22, 9.87], "Sc83": [9.63, 1.86, 7.99], "Sc84": [1.66, 4.04, 9.36], "Sc85": [8.2, 3.71, 2.39], "Sc86": [0.03, 7.37, 5.23], "Sc87": [7.08, 3.67, 7.59], "Sc88": [2.77, 6.6, 0.54], "Sc89": [10.04, 8.7, 7.46], "Sc90": [0.25, 8.77, 2.19], "Sc91": [6.23, 8.53, 7.34], "Sc92": [-0.27, 7.25, 10.59], "Sc93": [9.09, 2.5, 4.99], "Sc94": [2.58, 9.24, 5.36], "Sc95": [3.46, 1.41, 4.06], "Sc96": [4.05, 3.46, 6.97], "Sc97": [4.89, 3.71, 10.18], "Sc98": [5.78, 0.57, 9.27], "Sc99": [9.92, 5.15, 7.85], "Sc100": [8.43, 7.24, 2.36], "Sc101": [8.11, 6.07, 5.29], "Sc102": [7.8, 5.11, 10.37], "Sc103": [4.82, 6.47, 9.22], "Sc104": [1.11, 0.87, 6.58], "Sc105": [0.62, 1.41, 3.02], "Li106": [3.08, 10.24, 2.9]}}, "gap_in_hse06_ev": 5.51, "gap_in_r2scan_ev": 4.25, "levels": [{"charges": "+1/0", "above_valence_edge_in_hse06_ev": 5.08, "below_conduction_edge_in_hse06_ev": 0.44, "above_valence_edge_in_r2scan_ev": 4.11, "notes_on_hse06": ["Here a carrier lies mainly on the film's atoms beyond the defect's first neighbours at charge 0, in a trap that the film has anyway or that the defect made."]}], "states_in_hse06": [{"charge": "+1", "unpaired_electrons": 0, "lowest_of_the_charges_tried_at_fermi_levels": "below 5.08 eV", "formation_energy_in_r2scan_ev": -4.06, "correction_included_in_hse06_ev": 0.14, "bonds_of_the_added_Li": "O at 1.87, O at 1.96, O at 2.00 Å", "unpaired_electrons_tried_in_either_method": [0], "starts": {"HSE06": 1, "r²SCAN": 7}, "largest_force_ev_per_angstrom": 0.011, "relaxed_positions_of_atoms_that_moved_over_0.15_angstrom": {"O33": [4.14, 7.63, 1.5], "Sc90": [0.07, 8.75, 2.17], "Li106": [2.75, 8.63, 2.26]}}, {"charge": "0", "unpaired_electrons": 1, "carriers": "some trapped elsewhere in the film", "lowest_of_the_charges_tried_at_fermi_levels": "above 5.08 eV", "formation_energy_in_r2scan_ev": 0.05, "bonds_of_the_added_Li": "O at 1.87, O at 1.95, O at 2.02 Å", "atoms_with_most_spin": [{"atom": "Sc98", "spin": 0.39, "from_the_added_atom_angstrom": 5.5, "bonds": "O at 2.02, O at 2.10, O at 2.12, O at 2.21, O at 2.31 Å"}, {"atom": "Sc83", "spin": 0.16, "from_the_added_atom_angstrom": 7.3, "bonds": "O at 2.02, O at 2.09, O at 2.13, O at 2.22, O at 2.30, O at 2.31 Å"}], "unpaired_electrons_tried_in_either_method": [1], "starts": {"HSE06": 2, "r²SCAN": 21}, "largest_force_ev_per_angstrom": 0.03, "relaxed_positions_of_atoms_that_moved_over_0.15_angstrom": {"O27": [9.52, 1.04, 9.99], "Sc90": [0.07, 8.72, 2.2], "Sc98": [5.86, 0.71, 9.19], "Li106": [2.76, 8.63, 2.24]}}]}